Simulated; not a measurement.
{"formula": "In5Al", "space_group": "I4/mcm", "property": "orbital make-up of the electronic states", "method": {"name": "r²SCAN, with Löwdin's projections of the states", "program": "our DFT code", "known_error": "In our tests on 61 crystals, our DFT code and VASP agreed within 0.05 eV on a centre and 1 point on a share nine times in ten, but another choice of orbitals often changes a share by 10 to 60% of itself, and typically moves a centre by 0.1 eV, or by 0.3 for an early metal's d and 0.7 for a metal's p."}, "notes": ["Our DFT code projects the states on free atoms' orbitals, made orthogonal by Löwdin's method, and our own script averages over energy, so counts and shares are approximate.", "A shell's centre is the mean energy of the middle 80% of its filled states, over all its element's atoms, and its marks are the means around their 10% and 90% points. Its count includes its share of the bonds, so a formally empty shell has one too.", "Energies are from the Fermi level, and states are counted down to −17 eV. A shell may have gaps between its marks, so its centre is a mean and needn't be a level. Weight in a distant band can pull a mark far out, and the centre too.", "Densities of states are of both spins, and are converged to about 5%, except beside narrow peaks and in dips. Those at the Fermi level are averaged over about 0.1 eV, so beside a steep edge they take in its tail.", "The rest of the states lies in shells that aren't named, such as most elements' outer s, or in no orbital, as between the atoms.", "These states are calculated without spin–orbit coupling, which would split In 5p."], "values": {"filled_shells": {"In 5s": {"electrons_per_atom": 1.3, "centre_eV": -4.7, "lower_mark_eV": -8.5, "upper_mark_eV": -1.0}, "In 5p": {"electrons_per_atom": 1.7, "centre_eV": -3.51, "lower_mark_eV": -7.9, "upper_mark_eV": -0.6}, "Al 3p": {"electrons_per_atom": 2.0, "centre_eV": -4.05, "lower_mark_eV": -7.9, "upper_mark_eV": -0.8}}, "states_at_the_fermi_level_per_eV_per_atom": 0.44, "mean_states_per_eV_per_atom_in_ranges_from_the_fermi_level": {"−1.5 to 0 eV": 0.42, "−0.3 to 0 eV": 0.44, "0 to 0.3 eV": 0.42, "0 to 1.5 eV": 0.46}, "shares_at_the_fermi_level_percent": {"In 5p": 59, "In 5s": 25, "Al 3p": 9, "the rest": 7}, "states_at_the_fermi_level_per_eV_per_atom_of_its_element": {"In 5s": 0.13, "In 5p": 0.32, "Al 3p": 0.23}}, "structure": {"cell": {"a": 7.024, "c": 12.415}, "sites": [["In", "4c", 0, 0, 0], ["In", "16l", 0.1528, 0.6528, 0.1377], ["Al", "4a", 0, 0, 0.25]], "relaxed_in": "r²SCAN", "starting_structure": "a calculated one from the Alexandria database"}, "ground_state": {"method": "r²SCAN", "program": "our DFT code", "energy_above_hull_meV_per_atom": 78, "magnetic_order": "none"}, "notes_on_the_results": {"notes": ["Within 1.5 eV of the Fermi level the density of states, per eV and atom and averaged over about 0.1 eV, is highest (0.51) at +0.80 eV. Within 1.5 eV of the Fermi level it is lowest (0.37) at −1.00 eV."]}, "run_times": {"this_property": ["Our DFT code, r²SCAN single point with density of states (12 atoms, 6×6×6 k-mesh, 11×11×11 k-mesh for the density of states): 33 s on 16 vCPUs (Intel Xeon)."]}}